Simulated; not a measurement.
{"formula": "RbBa(CO3)2", "space_group": "C2/c", "property": "magnetic ground state among collinear orders", "method": {"name": "r²SCAN", "program": "dft", "known_error": "On oxides and halides that come out as metals without a U in our tests, it told rightly whether a magnet has a net moment or is an antiferromagnet in 25 of 44, and gave moments to 32 of 38 that have no magnetic order. Its competing phases and elements may have used any of our builds. Put on one zero, their energies agreed within 0.13 meV per atom in nine of ten, but about one magnetic run in fifty ended in another state."}, "notes": ["The moments are spins alone, and a site's is that within a sphere whose radius is about 0.4 of its atom's shortest bond.", "A label such as O1 counts that element's sites, in the structure's order.", "r²SCAN can give a metal moments that are too large, or that the real one lacks, and can choose the wrong order."], "caution": "Some of these results are doubtful; see the notes after them.", "values": {"magnetic_order": "ferromagnetic", "kind_of_order_is_decided_in_this_method": false, "net_moment_μB_per_formula_unit": 1.0, "magnetisation_T": 0.067, "site_moments_μB": {"O1": 0.1, "O2": 0.11, "O3": 0.11}, "spin_polarisation_at_fermi_level_percent": -100, "whole_band_gap_of_the_insulating_spin_eV": 5.83, "list_of_orders": [{"order": "parallel spins", "energy_meV_per_magnetic_atom": 0}, {"order": "no moments", "energy_meV_per_magnetic_atom": 23}]}, "structure": {"cell": {"a": 9.313, "b": 10.649, "c": 7.632, "beta": 113.34}, "sites": [["Rb", "4e", 0, 0.1376, 0.25], ["Ba", "4e", 0, 0.6114, 0.25], ["C", "8f", 0.2407, 0.3851, 0.2764], ["O", "8f", 0.1082, 0.3858, 0.133], ["O", "8f", 0.1782, 0.2151, 0.6789], ["O", "8f", 0.2119, 0.0152, 0.6248]], "relaxed_in": "r²SCAN", "starting_structure": "a calculated one from the Alexandria database"}, "ground_state": {"method": "r²SCAN", "program": "dft", "energy_above_hull_meV_per_atom": 73}, "notes_on_the_results": {"notes": ["By their coarse meshes of k-points, the list's energies can be several meV off.", "The polarisation is averaged over about 0.1 eV, and is negative since it favours the minority spin.", "The magnetic order is undecided, since a rougher run with opposed spins, which are slight within the atomic spheres, ended near or below parallel spins and wasn't followed up. The values are for the lowest of the other states.", "No state is clearly lower than this one, of those found from ten collinear starts. The list's distances and energies, per O, are from rougher runs with fewer k-points, on the structure relaxed from parallel spins. With the two compared states relaxed and with the full k-points, the best other state lies 23 meV per O higher. One rougher run, whose opposed spins are slight within the atomic spheres, ended 3.1 meV per O above parallel spins, and isn't counted among the other states. So parallel spins may lead by less or not at all.", "It is a half-metal, with its gap in the majority spin. The crystal's carriers and moments are those of holes in its anions' p bands. A functional without exact exchange spreads such holes too far, and so can a hybrid on the same symmetric structure. A real crystal would probably trap them, on single anions or in bonds between two, and not be a magnetic metal."]}}